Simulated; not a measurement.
{"formula": "Sr2RhO3", "space_group": "Immm", "property": "electric field gradients and quadrupole couplings", "method": {"name": "r²SCAN", "program": "dft", "known_error": "In our tests on 74 crystals, none a known magnet or with a U, 83 quadrupole couplings lay typically 10% from the measured ones, but small ones can be far off, and in four salts with nearly degenerate d orbitals Fe's Mössbauer splittings were mostly 1.6 to 3 times too large."}, "notes": ["The gradients are for atoms at rest. Vzz is the tensor's principal value of largest size. A coupling is the size of eQVzz/h, for the isotope's tabulated quadrupole moment Q (Stone, IAEA, INDC(NDS)-0833, 2021). A site's number counts its element's sites in the structure's order.", "The remaining notes are on the crystal's structure and ground state.", "r²SCAN can choose the wrong magnetic order, or give one to a crystal that really has none."], "caution": "Some of these results are doubtful; see the notes after them.", "structure": {"cell": {"a": 3.61, "b": 3.837, "c": 12.987}, "sites": [["Sr", "4i", 0, 0, 0.3511], ["Rh", "2a", 0, 0, 0], ["O", "2d", 0.5, 0, 0.5], ["O", "4i", 0, 0, 0.1609]], "relaxed_in": "r²SCAN", "starting_structure": "a calculated one from the Alexandria database"}, "values": {"sites": {"Sr": {"Vzz_1e21_V_per_m2": 0.8, "asymmetry": 0.79, "isotope": "87Sr", "quadrupole_coupling_size_MHz": 5.91, "highest_NQR_line_MHz": 0.933}, "Rh": {"Vzz_1e21_V_per_m2": -9.94, "asymmetry": 0.92}, "O1": {"Vzz_1e21_V_per_m2": 7.7, "asymmetry": 0.67, "Vzz_axis": "along b (towards a neighbouring Rh)", "isotope": "17O", "quadrupole_coupling_size_MHz": 4.77, "highest_NQR_line_MHz": 1.33}, "O2": {"Vzz_1e21_V_per_m2": 7.5, "asymmetry": 0.0, "Vzz_axis": "along c (towards a neighbouring Rh)", "isotope": "17O", "quadrupole_coupling_size_MHz": 4.64, "highest_NQR_line_MHz": 1.39}}}, "ground_state": {"method": "r²SCAN", "program": "dft", "energy_above_hull_meV_per_atom": 14, "magnetic_order": "antiferromagnetic"}, "notes_on_the_results": {"notes": ["By Löwdin's projections, O1's p orbital along the axis of Vzz holds 1.52 electrons, and the two across it 1.70 each on average; O2's p orbital along the axis of Vzz holds 1.54 electrons, and the two across it 1.72 each on average. These counts move charge from anions to cations, so they compare only between sites with like neighbours, and to about 0.03 electron. In our tests an imbalance of under 0.2 electron followed the gradient poorly.", "The gradients are those of the magnetic state, whose order, uneven filling of the orbitals or slight distortion can give a site a gradient or an asymmetry that the structure's symmetry forbids. Where it makes a site's atoms differ, the largest is given. Vzz runs from +6.09 to +7.70 at O1 and from +0.71 to +0.80 at Sr. An NQR line leaves out the hyperfine field of that order, which would split it.", "Where the asymmetry is near 1, Vzz's sign and axis say little.", "The remaining notes are on the crystal's structure and ground state.", "In its magnetic order, a distortion shifts atoms by up to 0.02 Å, which is averaged out in the structure that is given.", "Without a U, the gap in r²SCAN of a compound with moments on an open d shell can be several times too narrow.", "The ground state leaves out spin–orbit coupling, which is strong on Rh, and can change or remove the moments, and with them the order and any gap."]}, "run_times": {"this_property": ["r²SCAN single point with electric field gradients (24 atoms, 120 k-points, spin-polarised): 31 s on 16 vCPUs (AMD EPYC).", "r²SCAN single point (24 atoms, 120 k-points, spin-polarised): 44 s on 16 vCPUs (AMD EPYC).", "Together these used 20 vCPU-minutes."]}}